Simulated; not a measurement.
{"formula": "SmIr4B4", "space_group": "P4_2/n", "property": "orbital make-up of the electronic states", "method": {"name": "r²SCAN, with Löwdin's projections of the states", "program": "our DFT code", "known_error": "In our tests on 61 crystals, our DFT code and VASP agreed within 0.05 eV on a centre and 1 point on a share nine times in ten, but another choice of orbitals often changes a share by 10 to 60% of itself, and typically moves a centre by 0.1 eV, or by 0.3 for an early metal's d and 0.7 for a metal's p."}, "notes": ["Our DFT code projects the states on free atoms' orbitals, made orthogonal by Löwdin's method, and our own script averages over energy, so counts and shares are approximate.", "A shell's centre is the mean energy of the middle 80% of its filled states, over all its element's atoms, and its marks are the means around their 10% and 90% points. Its count includes its share of the bonds, so a formally empty shell has one too.", "Energies are from the Fermi level, and states are counted down to −12 eV, or −17 for Sm 5d and B 2p. A shell may have gaps between its marks, so its centre is a mean and needn't be a level. Weight in a distant band can pull a mark far out, and the centre too.", "Densities of states are of both spins, and are converged to about 5%, except beside narrow peaks and in dips. Those at the Fermi level are averaged over about 0.1 eV, so beside a steep edge they take in its tail.", "The rest of the states lies in shells that aren't named, such as most elements' outer s, or in no orbital, as between the atoms. Most metals' empty p shells aren't projected on, so their neighbours' counts and shares take in part of that weight.", "The d shell of Sm is wide enough to take in part of the neighbours' states, so its weight in the filled states and at the Fermi level can be too high.", "These states are calculated without spin–orbit coupling, which would split Ir 5d.", "The remaining notes are on the crystal's structure and ground state.", "Sm is calculated as trivalent, with its 4f electrons held in the core, so their moment and levels are left out. Its PAW file is pslibrary's, regenerated with an added f projector that was set by agreement with VASP.", "The ground state's values with spin–orbit coupling are our DFT code's without it, plus the changes that VASP finds in r²SCAN, since our DFT code can't add it with our PAW files that hold 4f electrons in the core."], "structure": {"origin_choice": 2, "cell": {"a": 7.637, "c": 3.962}, "sites": [["Sm", "2a", 0.25, 0.25, 0.25], ["Ir", "8g", 0.09, 0.6408, 0.1401], ["B", "8g", 0.0282, 0.9076, 0.1416]], "relaxed_in": "r²SCAN", "starting_structure": "a calculated one from the Materials Project"}, "values": {"filled_shells": {"Sm 5d": {"electrons_per_atom": 2.0, "centre_eV": -3.44, "lower_mark_eV": -8.7, "upper_mark_eV": -0.6}, "Ir 5d": {"electrons_per_atom": 7.8, "centre_eV": -4.08, "lower_mark_eV": -7.3, "upper_mark_eV": -1.3}, "B 2p": {"electrons_per_atom": 2.5, "centre_eV": -5.38, "lower_mark_eV": -8.9, "upper_mark_eV": -2.0}}, "states_at_the_fermi_level_per_eV_per_atom": 0.25, "mean_states_per_eV_per_atom_in_ranges_from_the_fermi_level": {"−1.5 to 0 eV": 0.39, "−0.3 to 0 eV": 0.31, "0 to 0.3 eV": 0.23, "0 to 1.5 eV": 0.34}, "shares_at_the_fermi_level_percent": {"Ir 5d": 62, "B 2p": 16, "Sm 5d": 13, "the rest": 9}, "states_at_the_fermi_level_per_eV_per_atom_of_its_element": {"Sm 5d": 0.28, "Ir 5d": 0.35, "B 2p": 0.093}}, "ground_state": {"method": "r²SCAN", "program": "our DFT code", "energy_above_hull_meV_per_atom": 0, "magnetic_order_without_4f_moments": "none"}, "notes_on_the_results": {"notes": ["Within 1.5 eV of the Fermi level the density of states, per eV and atom and averaged over about 0.1 eV, is highest (0.64) at −1.20 eV. Within 1.5 eV of the Fermi level it is lowest (0.15) at −0.90 eV."]}, "run_times": {"this_property": ["Our DFT code, r²SCAN single point with density of states (18 atoms, 225 k-points, 1,377-point k-mesh for the density of states): 34 s on 16 vCPUs (AMD EPYC)."]}}